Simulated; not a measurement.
{"formula": "Be2SnSiP4", "space_group": "I-4", "property": "elastic stiffness", "method": {"name": "r²SCAN, from the stresses under strains of about 1% with the atoms relaxed, at 0 K", "program": "dft", "known_error": "In our tests of r²SCAN on semiconductors and insulators without moments, the bulk modulus was typically 6% from the measured one (167 crystals), and the shear modulus 4%, mostly too high (57)."}, "notes": ["The constants are the independent ones, in Voigt's notation, with x along a and y in the plane of a and b.", "The first three moduli are a polycrystal's, as Hill's means of Reuss's and Voigt's bounds, and they give the sound speeds and the Debye temperature. The hydrostatic bulk modulus is a single crystal's, in the limit of zero pressure. The minimum conductivity is Cahill's estimate of what vibrations alone would carry in the same solid fully disordered, at high temperature, and isn't the crystal's.", "An elastically stable crystal can still have unstable vibrations.", "The values leave out spin–orbit coupling.", "The remaining notes are on the crystal's structure and ground state.", "The gap in r²SCAN is typically 20 to 30% too narrow, by our tests."], "structure": {"cell": {"a": 5.262, "c": 10.539}, "sites": [["Be", "2a", 0, 0, 0], ["Be", "2c", 0, 0.5, 0.25], ["Sn", "2b", 0, 0, 0.5], ["Si", "2d", 0, 0.5, 0.75], ["P", "8g", 0.2187, 0.2283, 0.1327]], "relaxed_in": "r²SCAN", "starting_structure": "a calculated one from the Open Quantum Materials Database"}, "values": {"bulk_modulus_GPa": 88.1, "shear_modulus_GPa": 63.5, "young_modulus_GPa": 154, "poisson_ratio": 0.21, "elastically_stable": true, "elastic_constants_GPa": {"C11": 152, "C12": 56.2, "C13": 56.5, "C33": 151, "C44": 76.7, "C66": 77.5, "C16": 0.5}, "density_g_per_cm3": 3.29, "hydrostatic_bulk_modulus_GPa": 88.1, "bulk_modulus_bounds_GPa": [88.1, 88.1], "shear_modulus_bounds_GPa": [61.7, 65.2], "universal_anisotropy_index": 0.28, "bulk_over_shear_modulus": 1.39, "young_moduli_along_x_y_z_GPa": [121, 121, 120], "linear_compressibilities_along_x_y_z_per_TPa": [3.78, 3.78, 3.79], "longitudinal_sound_speed_km_per_s": 7.25, "transverse_sound_speed_km_per_s": 4.39, "mean_sound_speed_km_per_s": 4.86, "debye_temperature_K": 549, "minimum_lattice_thermal_conductivity_W_per_m_K": 1.3}, "ground_state": {"method": "r²SCAN", "program": "dft", "energy_above_hull_meV_per_atom": 18, "magnetic_order": "none"}, "run_times": {"this_property": ["r²SCAN relaxation in a fixed cell for the elastic constants, 3 runs (8 atoms, 128 k-points): from 11 s (4 steps) to 26 s (5 steps) on 16 vCPUs, summing to 48 s.", "r²SCAN relaxation in a fixed cell for the elastic constants (8 atoms, 128 k-points, 4 steps): 17 s on 4 vCPUs (Intel Xeon 6975P-C).", "Together these used 14 vCPU-minutes."]}}